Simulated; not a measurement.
{"formula": "CsTlTe2", "space_group": "I4/mcm", "property": "relaxed structure and formation energy", "method": {"name": "r²SCAN+rVV10", "program": "dft"}, "notes": ["A learned potential took the relaxation's first steps, and DFT finished it. No distortion of lower symmetry was looked for, except any that an order of spins or orbitals brings, so the crystal may be unstable against one.", "The values with spin–orbit coupling rest on a further run, with no atom moved. All the others leave it out.", "The hull is built from a list of measured and predicted phases of these elements, in the same method. Most of those were relaxed by a learned potential and then loosely by DFT, which in a few left the potential's cell as it was.", "Without spin–orbit coupling, which lowers free atoms of Tl, Pb, Bi and Po, the cohesive energy is too high.", "The formation energy is relative to bcc Cs, hcp Tl and trigonal Te.", "Our list of phases has no other structure of this formula, so none was compared.", "Without spin–orbit coupling, a narrow gap in r²SCAN+rVV10 of a compound of Sb, Te, Hg or Tl can be too wide as well as too narrow.", "With spin–orbit coupling a gap in r²SCAN+rVV10 is usually too narrow, so it needn't be nearer the real one than the gap without."], "caution": "Some of these results are doubtful; see the notes after them.", "structure": {"cell": {"a": 9.092, "c": 7.629}, "sites": [["Cs", "4a", 0, 0, 0.25], ["Tl", "4b", 0, 0.5, 0.25], ["Te", "8h", 0.1698, 0.6698, 0]], "relaxed_in": "r²SCAN+rVV10", "before_relaxation": {"source": "a calculated one from the Open Quantum Materials Database", "space_group": "I4/mcm", "cell": {"a": 9.333, "c": 7.781}, "sites": [["Cs", "4a", 0, 0, 0.25], ["Tl", "4b", 0, 0.5, 0.25], ["Te", "8h", 0.166, 0.666, 0]]}}, "values": {"formation_energy_eV_per_atom": -0.697, "energy_above_hull_meV_per_atom": 11, "cohesive_energy_eV_per_atom": 2.73, "band_gap_eV": 0.5, "gap_is_direct": false, "least_direct_gap_eV": 1.02, "density_g_per_cm3": 6.24, "volume_Å3_per_atom": 39.42, "magnetic_order": "none", "formation_energy_with_spin_orbit_eV_per_atom": -0.697, "band_gap_with_spin_orbit_eV": 0.27, "least_direct_gap_with_spin_orbit_eV": 1.02, "dimensions_of_bonding": 3, "is_polar": false, "nearest_neighbours_Å": {"Tl–Te": 2.9, "Cs–Cs": 3.81}, "neighbours": {"Cs": "2 Cs at 3.81 Å and 8 Te at 3.88 Å [CsTe₈ square antiprism]", "Tl": "4 Te at 2.90 Å [TlTe₄ tetrahedron, angles 98 to 116°]", "Te": "2 Tl at 2.90 Å (82° apart) and 4 Cs at 3.88 Å"}, "shortest_distances_of_other_pairs_Å": {"Tl–Tl": 3.81}, "lowest_mixture_of_other_formulas": [{"formula": "Cs2Te3", "space_group": "Cmc2_1", "share_of_atoms": 0.5, "formation_energy_eV_per_atom": -0.924, "structure_is_from": "the Materials Project"}, {"formula": "Tl5Te3", "space_group": "I4/mcm", "share_of_atoms": 0.4, "formation_energy_eV_per_atom": -0.338, "structure_is_from": "the Materials Project"}, {"formula": "Cs2Te2", "space_group": "Pbam", "share_of_atoms": 0.1, "formation_energy_eV_per_atom": -1.103, "structure_is_from": "the Materials Project"}], "energy_above_that_mixture_meV_per_atom": 11}, "notes_on_the_results": {"notes": ["With a gap as narrow as this crystal's, r²SCAN+rVV10 can put the wrong valley lowest, as it does in Ge.", "Through its 4 Te, Tl shares edges with 2 Tl. That count leaves out Cs.", "No moments survive from a start with parallel spins.", "The band gap is indirect, from Γ to the zone-boundary point k = (1, 0, 0). The least direct gap lies at the zone-boundary point k = (1, 0, 0). Here k is in the reciprocal axes of the conventional cell."], "on_the_method": {"known_error": "On compounds with a large volume per atom in our tests, it missed measured formation enthalpies by 0.06 eV per atom and volumes by 1.7% on average. Its competing phases and elements may have used any of our builds. Put on one zero, their energies agreed within 0.13 meV per atom in nine of ten, but about one magnetic run in fifty ended in another state."}}, "run_times": {"relaxation_and_ground_state": ["The learned potential PET-MAD, first guess at the structure, which DFT may not use (8 atoms): 12 s on 4 vCPUs (AMD EPYC).", "r²SCAN+rVV10 single point, 2 runs (8 atoms): 9 s (45 k-points) and 17 s (3×3×3 k-mesh, spin-polarised) on 4 vCPUs (Intel Xeon).", "r²SCAN+rVV10 relaxation (8 atoms, 4×4×4 k-mesh, 5 steps): 31 s on 4 vCPUs (Intel Xeon).", "r²SCAN+rVV10 relaxation (8 atoms, 5×5×5 k-mesh, 3 steps): 7 s on 16 vCPUs (AMD EPYC).", "r²SCAN+rVV10 single point with band energies (8 atoms, 72 k-points, bands at 61 k-points): 5 s on 16 vCPUs (AMD EPYC).", "r²SCAN+rVV10 single point with band energies (8 atoms, 72 k-points, bands at 15 k-points): 12 s on 4 vCPUs (Intel Xeon).", "r²SCAN+rVV10+SOC single point with band energies, 2 runs (8 atoms, 45 k-points): 8 s (bands at 9 k-points) and 10 s (with a search for the band edges over many further k-points) on 16 vCPUs (AMD EPYC).", "Together these used 13 vCPU-minutes."]}}